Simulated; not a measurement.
{"formula": "C12H11F3N6", "space_group": "P-1", "property": "band gap", "method": {"name": "HSE06, without phonons or spin–orbit coupling, but for the values that name the coupling", "program": "dft", "known_error": "In our tests on crystals of molecules or rare-gas atoms, HSE06's gap was 2 to 4.6 eV narrower than our G₀W₀'s and 3.8 narrower than one measured band gap, though 0.3 above one edge of absorption."}, "notes": ["Coordinates of k are in the reciprocal axes of the conventional cell."], "structure": {"cell": {"a": 8.33, "b": 8.706, "c": 10.106, "alpha": 87, "beta": 78.03, "gamma": 67.63}, "sites": [["C", "2i", 0.0145, 0.2272, 0.1857], ["C", "2i", 0.0189, 0.2275, 0.3244], ["C", "2i", 0.072, 0.1475, 0.76], ["C", "2i", 0.1082, 0.3058, 0.7451], ["C", "2i", 0.1002, 0.662, 0.5703], ["C", "2i", 0.1089, 0.6607, 0.885], ["C", "2i", 0.2345, 0.0218, 0.2247], ["C", "2i", 0.3192, 0.9092, 0.8276], ["C", "2i", 0.3258, 0.9282, 0.6079], ["C", "2i", 0.3918, 0.8618, 0.2013], ["C", "2i", 0.413, 0.346, 0.1682], ["C", "2i", 0.4676, 0.7918, 0.628], ["H", "2i", 0.0071, 0.8589, 0.3115], ["H", "2i", 0.018, 0.5882, 0.2371], ["H", "2i", 0.0014, 0.1383, 0.8618], ["H", "2i", 0.18, 0.3135, 0.6433], ["H", "2i", 0.1842, 0.3137, 0.8184], ["H", "2i", 0.2775, 0.9394, 0.9348], ["H", "2i", 0.2788, 0.9807, 0.5174], ["H", "2i", 0.3273, 0.2963, 0.1325], ["H", "2i", 0.3352, 0.4472, 0.2415], ["H", "2i", 0.4298, 0.3016, 0.4409], ["H", "2i", 0.4851, 0.3902, 0.0827], ["N", "2i", 0.154, 0.0936, 0.1231], ["N", "2i", 0.1613, 0.0945, 0.3475], ["N", "2i", 0.1982, 0.5726, 0.4829], ["N", "2i", 0.2107, 0.5699, 0.9436], ["N", "2i", 0.2356, -0.0014, 0.7336], ["N", "2i", 0.461, 0.7826, 0.7652], ["F", "2i", 0.3479, 0.7346, 0.1727], ["F", "2i", 0.4677, 0.8205, 0.3093], ["F", "2i", 0.4834, 0.1313, 0.9054]], "relaxed_in": "r²SCAN+rVV10", "starting_structure": "a measured one from the Crystallography Open Database"}, "values": {"band_gap_eV": 4.75, "gap_type": "direct", "valence_top_at": "Γ", "conduction_bottom_at": "Γ", "least_direct_gap_eV": 4.75, "band_gap_with_spin_orbit_eV": 4.75}, "ground_state": {"method": "r²SCAN+rVV10", "program": "dft", "energy_above_hull_meV_per_atom": 324, "band_gap_eV": 3.92, "magnetic_order": "none"}, "notes_on_the_results": {"notes": ["The conduction bands are as low at the zone-boundary point k = (0.5, 0, 0), to within 0.01 eV.", "Spin–orbit coupling doesn't change the gap in r²SCAN on this structure, and so is taken not to change HSE06's.", "The remaining notes are on the crystal's structure and ground state.", "Its volume ends 6% smaller than in the measured structure from which it began. The calculation leaves out thermal and zero-point expansion."]}, "run_times": {"this_property": ["HSE06 single point with band energies (64 atoms, 12 k-points, bands at 6 k-points): 18 s on 32 vCPUs (AMD EPYC).", "r²SCAN single point, 2 runs (64 atoms): 7 s (18 k-points) and 20 s (75 k-points) on 16 vCPUs (AMD EPYC).", "r²SCAN single point with band energies, 2 runs (64 atoms, 18 k-points): 37 s (bands at 45 k-points) and 41 s (bands at 65 k-points) on 16 vCPUs.", "r²SCAN+SOC single point with band energies (64 atoms, 18 k-points, with a search for the band edges over many further k-points): 21 s on 16 vCPUs (AMD EPYC).", "Together these used 43 vCPU-minutes.", "Of these, the runs added for a study of the band edges with spin–orbit coupling (methods run: r²SCAN, r²SCAN+SOC) used 34 vCPU-minutes.", "A calculation may also rest on runs that weren't added for it."]}}